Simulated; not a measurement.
{"formula": "BiSiTe3", "space_group": "P-31m", "property": "vacancy", "of": {"defect": "Te vacancy", "charge": 0}, "method": {"name": "r²SCAN+rVV10 supercell, relaxed in a fixed cell", "program": "dft", "known_error": "In 25 pure metals the vacancy's energy was 0.3 eV from the measured one on average and up to 1.1 eV off, and five vacancies other than O's in compounds with a gap were 0.2 to 1.1 eV too low; no alloy or metallic compound was checked, and of magnetic compounds only two oxides, whose O vacancies were 0.3 and 0.9 eV too high."}, "notes": ["It is in a supercell of 60 atoms that repeats every 12.6 Å.", "In the compound the chemical potential of Te is at most its element's, and wherever it is lower, the vacancy costs less by as much.", "Only the neutral defect was calculated, though in a crystal with a gap a charged one may cost less.", "The values leave out spin–orbit coupling.", "The remaining notes are on the crystal's structure and ground state.", "The ground state's two gaps alone don't show whether spin–orbit coupling has inverted the bands.", "Without spin–orbit coupling, the gap in r²SCAN+rVV10 of a compound of Pb, Bi or Po can be far wider than the real one, as it is in PbTe and Bi₂Te₃.", "With spin–orbit coupling a gap in r²SCAN+rVV10 is usually too narrow, unless the bands are inverted, so it needn't be nearer the real one than the gap without."], "values": {"formation_energy_with_its_atom_put_in_its_element_eV": 1.87, "the_same_with_no_atom_moved_eV": 2.3, "element_as": "trigonal Te (space group P3_121)", "change_of_net_moment_muB": 0.0}, "structure": {"cell": {"a": 7.294, "c": 7.306}, "sites": [["Bi", "2c", "1/3", "2/3", 0], ["Si", "2e", 0, 0, 0.1584], ["Te", "6k", 0.3265, 0, 0.2725]], "relaxed_in": "r²SCAN+rVV10", "starting_structure": "a calculated one, made by putting other elements into a structure from the Materials Project or the Crystallography Open Database and relaxing it with the learned potential PET-OMat"}, "ground_state": {"method": "r²SCAN+rVV10", "program": "dft", "energy_above_hull_meV_per_atom": 0, "magnetic_order": "none"}, "notes_on_the_results": {"notes": ["Relaxing moves the nearest atom, Si, by 0.50 Å inwards.", "The crystal's gap in r²SCAN+rVV10 is 0.95 eV, and the vacancy leaves no level deep in it, and no free electrons or holes. Its filled levels lie in the valence band or near it, so any electrons that it frees lie that low, which doesn't rule out a deep donor.", "A learned potential (PET-OMat) gave DFT its first guess, and found no other low minimum by pushing the atoms around this vacancy. From the undistorted crystal, DFT reached the same energy."]}, "run_times": {"this_property": ["The learned potential PET-OMat, relaxations of a supercell with a vacancy (59 atoms, 1 defect position): 40 s on 16 vCPUs (AMD EPYC).", "r²SCAN+rVV10 relaxation in a fixed cell, 3 runs (9 k-points): from 48 s (60 atoms, 5 steps) to 78 s (59 atoms, 8 steps) on 16 vCPUs (AMD EPYC), summing to 3.1 min.", "r²SCAN+rVV10 single point, 6 runs (59 atoms, 9 k-points): from 28 s to 70 s (spin-polarised) on 16 vCPUs (AMD EPYC), summing to 5.3 min.", "r²SCAN+rVV10 single point (10 atoms, 54 k-points): 14 s on 4 vCPUs (AMD EPYC 9R45).", "Together these used 2.4 vCPU-hours.", "Its runs, timed or not, include those on the perfect crystal, but not any shared ones behind its element's energy."]}}